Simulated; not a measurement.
{"formula": "BaPtCuIn5", "space_group": "Imm2", "property": "plasma frequency and Fermi velocity", "method": {"name": "r²SCAN", "program": "The DFT code and BoltzTraP2 26.3.1", "known_error": "In our tests on 28 metals, its plasma frequencies missed the measured ones by 13% in the median and were mostly too high, most of all in the magnets Fe and FeSn, at 1.7 and 2.6 times the measured."}, "notes": ["BoltzTraP2 interpolated the bands from 188 irreducible k-points. The sums over the Fermi surface are at 300 K, without spin–orbit coupling. The plasma frequency is Drude's, unscreened. All electrons are taken to have one mean free path λ, which isn't calculated. Correlations that make electrons heavier are left out."], "structure": {"cell": {"a": 4.478, "b": 7.902, "c": 10.885}, "sites": [["Ba", "2a", 0, 0, 0], ["Pt", "2b", 0, 0.5, 0.2345], ["Cu", "2b", 0, 0.5, 0.7567], ["In", "2b", 0, 0.5, 0.9923], ["In", "4d", 0, 0.1937, 0.347], ["In", "4d", 0, 0.195, 0.6574]], "relaxed_in": "r²SCAN", "starting_structure": "a calculated one from the Open Quantum Materials Database"}, "values": {"plasma_frequency_eV": 4.31, "rms_fermi_velocity_1e5_m_per_s": 7.21, "resistivity_times_mean_free_path_1e-16_ohm_m2": 20.5, "lowest_plasma_frequency_eV": 3.7, "highest_plasma_frequency_eV": 4.89, "resistivity_times_mean_free_path_along_best_axis_1e-16_ohm_m2": 16.0, "resistivity_times_mean_free_path_along_worst_axis_1e-16_ohm_m2": 27.0}, "ground_state": {"method": "r²SCAN", "program": "dft", "energy_above_hull_meV_per_atom": 29, "magnetic_order": "none"}, "notes_on_the_results": {"notes": ["The plasma frequency is 4.89 eV along a, 4.25 along c and 3.70 along b, with a root mean square of 4.31. On their own k-mesh, these sums have 0.33 states per eV and atom at the Fermi level.", "The resistivity times λ is 16.0 × 10⁻¹⁶ Ω m² along a, 21.4 along c and 27.0 along b, with a harmonic mean of 20.5."]}, "run_times": {"this_property": ["r²SCAN single point with band energies (8 atoms, 288 k-points, bands at 78 k-points): 42 s on 4 vCPUs (AMD EPYC).", "r²SCAN single point with band energies, 2 runs (8 atoms, 288 k-points): 23 s (bands at 188 k-points) and 32 s (bands at 320 k-points) on 16 vCPUs (AMD EPYC).", "BoltzTraP2, band interpolation and Boltzmann transport, 2 runs (8 atoms, 5 bands): 8 s (78 irreducible k-points) and 8 s (188 irreducible k-points) on 4 vCPUs (AMD EPYC).", "Together these used 19 vCPU-minutes."]}}